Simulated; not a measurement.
{"formula": "Pb2(C2O4)Cl2", "space_group": "C2/m", "property": "lattice thermal conductivity", "of": {"temperature_K": 300}, "method": {"name": "the phonons' Boltzmann equation with three-phonon, four-phonon and isotope scattering, and wave-like tunnelling between branches, on forces from r²SCAN", "program": "The DFT code, phono3py 4.13 and FourPhonon 1.3, with our own scripts for the force constants", "known_error": "In our tests near 300 K, some in PBEsol, crystals that were too anharmonic for this method or had imaginary modes came out at 0.3 to 4 times the measured value."}, "notes": ["The crystal is taken as perfectly ordered, and any mixing of its elements on one kind of site, as in a solid solution, would usually lower the conductivity, and greatly if their masses differ widely.", "Wavevectors q are in the reciprocal axes of the conventional cell.", "The vibrations are calculated without spin–orbit coupling, which can shift them with such heavy atoms.", "The remaining notes are on the crystal's structure and ground state.", "The gap in r²SCAN is typically 20 to 30% too narrow, by our tests."], "caution": "Some of these results are doubtful; see the notes after them.", "structure": {"cell": {"a": 5.933, "b": 5.902, "c": 9.474, "beta": 95.64}, "sites": [["Pb", "4i", 0.2332, 0, 0.2758], ["C", "4g", 0, 0.3686, 0], ["O", "8j", 0.057, 0.2708, 0.8914], ["Cl", "4i", 0.2718, 0, 0.6164]], "relaxed_in": "r²SCAN", "starting_structure": "a calculated one from the Materials Project"}, "values": {"conductivity_W_per_m_K": null}, "ground_state": {"method": "r²SCAN", "program": "dft", "energy_above_hull_meV_per_atom": 49, "magnetic_order": "none"}, "notes_on_the_results": {"notes": ["The conductivity isn't settled, since at 300 K the calculated widths of its phonons are on average 10.7% of their frequencies, and we trust this perturbation theory only up to 8%. The fitted force constants give no imaginary phonon.", "The solution itself came to 0.67 W/(m K), as a mean over directions. That and the figures below may be far off, and count as no values. In our tests, crystals that were too anharmonic mostly came out at 0.4 to 0.9 times their measured conductivities, but CuI at 4 times. The force constants were fitted to the forces in 142 randomly displaced supercells, with Born charges found by perturbation theory with r²SCAN.", "By direction, the solution came to 0.78 W/(m K) along a, 0.69 along b and 0.54 along c, and its principal values are 0.52, 0.69 and 0.79. The lowest lies 11° from the normal to a and b.", "The heat capacity is 1.84 MJ/(m³ K). In displacements as large as classical thermal motion's, the cubic forces are 13% of the harmonic ones. The strongest bonds set that figure, which says little of a loosely held atom. Over all the modes, most of which carry little heat, the phonons' widths are on average 10.7% of their frequencies. Four-phonon collisions make 25% of the scattering of those that carry the heat.", "Half of the heat is carried by phonons below 46 cm⁻¹, and nine tenths below 208, in a spectrum that reaches 1716 and whose widest gap runs from 896 to 1331. Half is carried by free paths of over 2.0 nm, in modes that hold 3.8% of the heat capacity. Half is carried by phonons that are faster than 1.5 km/s, and half by those that live longer than 1.4 ps. These medians follow whichever modes still carry the heat, so more scattering can raise them.", "By frequency, in steps of 50 cm⁻¹ from zero, the shares of the heat are 53, 22, 10, 5, 4, 0, 0, 1, 0 and 3%, with 3% above 500. By branch, counted from the lowest at each wavevector, the first 6 carry 17, 22, 11, 9, 8 and 3%, and the other 24 together 30%.", "These are the 8 modes with the largest shares of the heat on this mesh of 810 wavevectors, each with its number of equivalent wavevectors, its frequency, speed and lifetime, and their joint share: branch 2 at q = (0, 1/9, 0), ×2, 13 cm⁻¹, 1.9 km/s, 41 ps, 3.8%; branch 1 at q = (1/9, 0, 0), ×2, 10 cm⁻¹, 1.9 km/s, 24 ps, 2.2%; branch 2 at q = (1/9, 0, 0), ×2, 13 cm⁻¹, 2.3 km/s, 13 ps, 1.8%; branch 2 at q = (0, 0, 1/5), ×2, 12 cm⁻¹, 1.7 km/s, 16 ps, 1.3%; branch 1 at q = (0, 1/9, 1/5), ×4, 16 cm⁻¹, 1.5 km/s, 12 ps, 1.3%; branch 2 at q = (1/9, 1/9, 0), ×4, 18 cm⁻¹, 1.8 km/s, 8.5 ps, 1.3%; branch 3 at q = (0, 1/9, 0), ×2, 21 cm⁻¹, 3.0 km/s, 5.1 ps, 1.2%; branch 1 at q = (0, 0, 1/5), ×2, 10 cm⁻¹, 1.7 km/s, 14 ps, 1.2%. The modes nearest Γ also stand for the longer waves that the mesh misses, so their shares, and those of the lowest frequencies, depend on the mesh. The four-phonon rates are sampled at random, so the lifetime and share of a mode that is scattered mostly that way can be far off.", "It would be 25% higher without four-phonon scattering, 1% higher with one isotope of each element, and 1% lower by relaxation times, which treat every collision as resisting the flow. Tunnelling between modes gives 36% of it, or 0.24 W/(m K), which is left out of the shares of the heat above. Our own correction for the longest sound waves, which phono3py's mesh samples poorly, gives 6% of the conductivity. In grains of 100 nm, whose walls scatter every phonon, it is 0.63 W/(m K), or 94% as much. That includes 0.24 W/(m K) of tunnelling, which was calculated again with the walls' scattering added to the modes' widths. Of the heat in those grains, tunnelling aside, half is carried below 51 cm⁻¹ and nine tenths below 215, and the lowest three branches carry 46%. With tunnelling, the conductivity within such a grain is 0.75 W/(m K) along a, 0.65 along b and 0.52 along c. Tunnelling isn't calculated again for the mean values without four-phonon scattering and with one isotope of each element, but is held at 0.24 W/(m K).", "By the fitted force constants, the lowest optical mode at Γ is 35 cm⁻¹, moving the atoms mostly along a, with 100% of its kinetic energy on Pb; and the lowest mode of the waves that double the cell, at q = (0, 0, 1/2), is 20 cm⁻¹, moving the atoms mostly along a, with 89% of its kinetic energy on Pb. Under 40 cm⁻¹ the fit can be off by tens of cm⁻¹, and can hide a weak instability. A mode can be low because its atoms are heavy, so these shares needn't show which atom is held most loosely.", "At 300 K its phonons are strongly damped. Heat then also shifts their frequencies, which is left out, and can change the value by a third or more.", "A separate calculation of its harmonic spectrum, by frozen waves, found no imaginary mode at its own wavevectors."]}, "run_times": {"this_property": ["Drawing of randomly displaced supercells: 2 s on 4 vCPUs (AMD EPYC).", "r²SCAN single point, 112 runs: from 6 s (30 atoms, 6 k-points) to 23 s (50 atoms, 6 k-points) on 4 vCPUs (AMD EPYC), summing to 25 min.", "r²SCAN single point, 34 runs: from 7 s (50 atoms, 2×2×2 k-mesh) to 13 s (50 atoms, 8 k-points) on 16 vCPUs (AMD EPYC), summing to 5.3 min.", "r²SCAN DFPT permittivity and Born charges with their ground state (10 atoms, 64 k-points, further k-points of its own for the field's response): 13 s on 16 vCPUs (AMD EPYC).", "phono3py and FourPhonon, phonon Boltzmann transport with three-phonon scattering and randomly sampled four-phonon processes, after a fit of force constants to given forces (10 atoms, 810 three-phonon q-points): 3.5 min on 16 vCPUs (AMD EPYC).", "Together these used 4.1 vCPU-hours."]}}